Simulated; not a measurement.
{"formula": "Sc2MgZr2", "space_group": "P-3m1", "property": "relaxed structure and formation energy", "method": {"name": "r²SCAN", "program": "dft", "known_error": "On alloys and other crystals with few anions or none in our tests, it missed measured formation enthalpies by 0.05 eV per atom and volumes by 1.5% on average. Its competing phases and elements may have used any of our builds. Put on one zero, their energies agreed within 0.13 meV per atom in nine of ten, but about one magnetic run in fifty ended in another state."}, "notes": ["A learned potential took the relaxation's first steps, and DFT finished it. No distortion of lower symmetry was looked for, except any that an order of spins or orbitals brings, so the crystal may be unstable against one.", "The hull is built from a list of measured and predicted phases of these elements, in the same method. Most of those were relaxed by a learned potential and then loosely by DFT, which in a few left the potential's cell as it was.", "In our tests the cohesive energies of 22 transition metals missed by 0.4 eV per atom on average, and a compound carries its elements' errors in proportion.", "The states at the Fermi level are averaged over about 0.1 eV.", "The formation energy is relative to hcp Sc (ferromagnetic in r²SCAN, unlike the real metal; the moments lower that metal by about 40 meV per Sc atom), hcp Mg and ω-Zr (lower in r²SCAN than its usual form).", "Our list of phases has no other structure of this formula, so none was compared."], "caution": "Some of these results are doubtful; see the notes after them.", "values": {"formation_energy_eV_per_atom": 0.015, "energy_above_hull_meV_per_atom": 45, "cohesive_energy_eV_per_atom": 4.21, "band_gap_eV": 0.0, "states_at_fermi_level_per_eV_per_atom": 0.74, "unenhanced_sommerfeld_coefficient_mJ_per_K2_per_mol_of_atoms": 1.74, "density_g_per_cm3": 4.1, "volume_Å3_per_atom": 24.05, "magnetic_order": "antiferromagnetic", "kind_of_order_is_decided_in_this_method": true, "net_moment_μB_per_formula_unit": 0.0, "dimensions_of_bonding": 3, "is_polar": false, "nearest_neighbours_Å": {"Sc–Zr": 3.18, "Zr–Zr": 3.18, "Mg–Mg": 3.26}, "neighbours": {"Sc": "3 Zr at 3.18 Å, 6 Sc at 3.26 Å and 3 Mg at 3.28 Å [cuboctahedron]", "Mg": "6 Mg at 3.26 Å and 6 Sc at 3.28 Å [cuboctahedron]", "Zr": "9 Zr (3 at 3.18 and 6 at 3.26 Å) and 3 Sc at 3.18 Å [anticuboctahedron]"}, "lowest_mixture_of_other_formulas": [{"formula": "Sc2MgZr", "space_group": "P4/mmm", "share_of_atoms": 0.73, "formation_energy_eV_per_atom": -0.032, "structure_is_from": "OQMD"}, {"formula": "ScZr8", "space_group": "P6/mmm", "share_of_atoms": 0.235, "formation_energy_eV_per_atom": -0.02, "structure_is_by_analogy": true}, {"formula": "ScMg2Zr", "space_group": "P4mm", "share_of_atoms": 0.035, "formation_energy_eV_per_atom": -0.057, "structure_is_from": "Alexandria"}], "energy_above_that_mixture_meV_per_atom": 45}, "structure": {"cell": {"a": 3.259, "c": 13.075}, "sites": [["Sc", "2d", "1/3", "2/3", 0.2056], ["Mg", "1a", 0, 0, 0], ["Zr", "2d", "1/3", "2/3", 0.598]], "relaxed_in": "r²SCAN", "before_relaxation": {"source": "a calculated one from the Alexandria database", "space_group": "P-3m1", "cell": {"a": 3.24, "c": 13.12}, "sites": [["Sc", "2d", "1/3", "2/3", 0.2066], ["Mg", "1a", 0, 0, 0], ["Zr", "2d", "1/3", "2/3", 0.6007]]}}, "notes_on_the_results": {"notes": ["DFT often gives a metal weak moments that the real one lacks, so this one's may not be real."]}, "run_times": {"relaxation_and_ground_state": ["The learned potential PET-MAD, first guess at the structure, which DFT may not use (5 atoms): 13 s on 4 vCPUs (AMD EPYC).", "r²SCAN single point, 8 runs: from 5 s (5 atoms, 288 k-points, light settings) to 49 s (5 atoms, 900 k-points, spin-polarised) on 4 vCPUs (AMD EPYC), summing to 2.6 min.", "r²SCAN single point, 4 runs (10 atoms, 144 k-points, spin-polarised, light settings): 11 to 32 s each on 16 vCPUs (AMD EPYC), summing to 98 s.", "r²SCAN relaxation (5 atoms, 363 k-points, spin-polarised, 6 steps): 15 s on 16 vCPUs (AMD EPYC).", "r²SCAN single point with band energies (5 atoms, 900 k-points, bands at 221 k-points, spin-polarised): 19 s on 16 vCPUs (AMD EPYC).", "Together these used 46 vCPU-minutes."]}}